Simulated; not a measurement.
{"formula": "AgNpO4", "space_group": "P2_1/c", "property": "Mössbauer parameters", "of": {"nucleus": "237Np"}, "method": {"name": "r²SCAN", "program": "dft", "known_error": "In our tests its isomer shifts missed 6 measured ones by 6 mm/s on average, of a range of 92."}, "notes": ["The parameters are for atoms at rest. They are calculated with harder PAW data than usual. Velocities are for the γ ray of 59.54 keV. The coupling is eQVzz, for the ground level's tabulated quadrupole moment Q of +3886 mb (Stone, IAEA, INDC(NDS)-0833, 2021).", "The isomer shift is against NpAl₂, from the density at the nucleus by a straight line that is fitted to the measured shifts of 6 sites. So few sites, of which only one is in a metal, make the known error itself unsure. The one of Np(VI) was missed by 16 mm/s when it was left out of the fit. We haven't compared this nucleus's calculated couplings with measured ones.", "Spin–orbit coupling is left out, which can move the gradients at and beside Np. In our tests it moved some heavy elements' by next to nothing, and Bi's in Bi₂Se₃ by over half.", "The remaining notes are on the crystal's structure and ground state.", "Where empty 5f levels set the gap, that in r²SCAN can be far narrower than a hybrid functional's, and we haven't tested it against measurement.", "With spin–orbit coupling a gap in r²SCAN is usually too narrow, so it needn't be nearer the real one than the gap without."], "values": {"sites": {"Np": {"isomer_shift_mm_per_s": -73, "quadrupole_coupling_mm_per_s": null}}}, "structure": {"cell": {"a": 5.855, "b": 5.349, "c": 6.024, "beta": 108.16}, "sites": [["Ag", "2a", 0, 0, 0], ["Np", "2d", 0.5, 0, 0.5], ["O", "4e", 0.209, 0.1603, 0.4342], ["O", "4e", 0.3695, 0.6977, 0.7081]], "relaxed_in": "r²SCAN", "starting_structure": "a calculated one from the Alexandria database"}, "ground_state": {"method": "r²SCAN", "program": "dft", "energy_above_hull_meV_per_atom": 29, "magnetic_order": "none"}, "notes_on_the_results": {"notes": ["At Np the calculation gives a quadrupole coupling eQVzz of +147.15 mm/s, from Vzz = +75.2 towards a neighbouring O and η = 0.32, with Vzz in 10²¹ V/m².", "No quadrupole coupling is given as a value, since the f shell may be partly filled, and this calculation can't be relied on for which of its orbitals are filled."]}, "run_times": {"this_property": ["r²SCAN single point with electric field gradients (12 atoms, 252 k-points, 800 eV cutoff): 3.7 min on 4 vCPUs (Intel Xeon)."]}}